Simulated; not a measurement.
{"formula": "CuCrO2", "space_group": "R-3m", "property": "the optical frequencies, with the atoms that move in each", "method": {"name": "lattice dynamics at Γ, starting from the crystal as relaxed in rVV10", "program": "VASP 6.6.1", "run_in": "rVV10", "as_run": ["VASP calculated the vibrations at Γ from displacements in rVV10, for the relaxed crystal, in its magnetic order and averaged over that order's domains."], "in_general": "The harmonic frequencies at the zone centre of the primitive cell are calculated in the ground state's own method and magnetic order, for a metal or an insulator. They leave out the longitudinal shift, anharmonicity and the rest of the zone, so they can't show that a crystal is stable. Against 15 or more crystals' measurements, r²SCAN's and HSE06's highest frequency was typically 2 or 3% off, more if soft. Our DFT code gives the force constants, or VASP the forces on displaced atoms, from which our own scripts take them. The scripts impose the crystal's symmetry and the acoustic sum rule, and find the modes."}, "notes": ["VASP calculated the vibrations at Γ from displacements in rVV10, for the relaxed crystal, in its magnetic order and averaged over that order's domains."], "values": {"lowest_optical_vibration_at_Γ_in_cm⁻¹": 138, "highest_vibration_at_Γ_without_the_longitudinal_shift_in_cm⁻¹": 654}, "structure": {"cell": {"a": 2.982, "c": 17.424}, "sites": [["Cu", "3a", 0, 0, 0], ["Cr", "3b", 0, 0, 0.5], ["O", "6c", 0, 0, 0.1072]], "relaxed_in": "rVV10", "starting_structure": "a measured one from the Crystallography Open Database"}, "notes_on_the_results": {"notes": ["Optical vibrations at Γ in cm⁻¹, each with the element that has the largest share of its kinetic energy: 138 (×2, 56% Cu), 360 (52% Cr), 428 (×2, 100% O), 478 (×2, 68% O), 649 (78% O), 654 (100% O). In a polar crystal these are the transverse frequencies.", "Each element's frequency in cm⁻¹, if one of its atoms moved in every primitive cell, all in step, with the other atoms held, as a root mean square over sites and directions: Cu 204, Cr 304 and O 489. That leaves out the forces between an atom and its own copies, the nearest 3.0 Å away, so an atom that moved alone could be far faster. The root mean square of all the frequencies at Γ, with the three acoustic ones as zero, is 391 cm⁻¹."]}, "run_times": {"this_calculation": ["VASP, rVV10 forces in one displaced cell for Γ phonons, 14 runs (16 atoms, 84 k-points, spin-polarised): 5.2 to 9.2 min each on 16 vCPUs, summing to 1.8 h."]}}